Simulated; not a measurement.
{"formula": "SrAg5Zn7", "space_group": "Imm2", "property": "relaxed structure and formation energy", "method": {"name": "r²SCAN", "program": "dft", "known_error": "On alloys and other crystals with few anions or none in our tests, it missed measured formation enthalpies by 0.05 eV per atom and volumes by 1.5% on average. Its competing phases and elements may have used any of our builds. Put on one zero, their energies agreed within 0.13 meV per atom in nine of ten, but about one magnetic run in fifty ended in another state."}, "notes": ["A learned potential took the relaxation's first steps, and DFT finished it. No distortion of lower symmetry was looked for, except any that an order of spins or orbitals brings, so the crystal may be unstable against one.", "The hull is built from a list of measured and predicted phases of these elements, in the same method. Most of those were relaxed by a learned potential and then loosely by DFT, which in a few left the potential's cell as it was.", "In our tests the cohesive energies of 22 transition metals missed by 0.4 eV per atom on average, and a compound carries its elements' errors in proportion.", "The states at the Fermi level are averaged over about 0.1 eV.", "A label such as Ag1 counts that element's sites, in the structure's order.", "The formation energy is relative to fcc Sr (ferromagnetic in r²SCAN, unlike the real metal; the moments lower that metal by about 8 meV per Sr atom), fcc Ag and hcp Zn.", "Our list of phases has no other structure of this formula, so none was compared."], "structure": {"cell": {"a": 5.484, "b": 9.277, "c": 9.093}, "sites": [["Sr", "2a", 0, 0, 0], ["Ag", "2b", 0, 0.5, 0.2871], ["Ag", "8e", 0.2491, 0.2573, 0.7491], ["Zn", "2a", 0, 0, 0.3612], ["Zn", "2a", 0, 0, 0.6396], ["Zn", "2b", 0, 0.5, 0.7425], ["Zn", "4d", 0, 0.2674, 0.4992], ["Zn", "4d", 0, 0.3602, 0.007]], "relaxed_in": "r²SCAN", "before_relaxation": {"source": "a calculated one from the Alexandria database", "space_group": "Imm2", "cell": {"a": 5.387, "b": 9.551, "c": 9.374}, "sites": [["Sr", "2a", 0, 0, 0], ["Ag", "2b", 0, 0.5, 0.2831], ["Ag", "8e", 0.2494, 0.2577, 0.7454], ["Zn", "2a", 0, 0, 0.3615], ["Zn", "2a", 0, 0, 0.6414], ["Zn", "2b", 0, 0.5, 0.7451], ["Zn", "4d", 0, 0.2674, 0.495], ["Zn", "4d", 0, 0.3586, 0.0054]]}}, "values": {"formation_energy_eV_per_atom": -0.069, "energy_above_hull_meV_per_atom": 99, "cohesive_energy_eV_per_atom": 2.1, "band_gap_eV": 0.0, "states_at_fermi_level_per_eV_per_atom": 0.39, "unenhanced_sommerfeld_coefficient_mJ_per_K2_per_mol_of_atoms": 0.91, "density_g_per_cm3": 7.79, "volume_Å3_per_atom": 17.79, "magnetic_order": "none", "dimensions_of_bonding": 3, "is_polar": true, "nearest_neighbours_Å": {"Zn–Zn": 2.53, "Ag–Zn": 2.63, "Ag–Ag": 2.73, "Sr–Zn": 3.28}, "neighbours": {"Sr": "10 Zn at 3.28 to 3.52 Å and 10 Ag (2 at 3.36, 4 at 3.48 and 4 at 3.57 Å)", "Ag1": "4 Ag at 2.78 Å, 6 Zn (2 at 2.86, 2 at 2.89 and 2 at 3.05 Å) and 2 Sr at 3.36 Å [distorted icosahedron]", "Ag2": "7 Zn at 2.63 to 2.93 Å, 3 Ag (1 at 2.73, 1 at 2.75 and 1 at 2.78 Å) and 2 Sr at 3.48 and 3.57 Å [icosahedron]", "Zn1": "5 Zn (1 at 2.53, 2 at 2.78 and 2 at 2.95 Å), 4 Ag at 2.83 Å and 1 Sr at 3.28 Å", "Zn2": "7 Zn (1 at 2.53, 2 at 2.79 and 4 at 3.26 Å), 6 Ag (4 at 2.93 and 2 at 3.05 Å) and 1 Sr at 3.28 Å", "Zn3": "4 Ag at 2.63 Å, 6 Zn (2 at 2.73, 2 at 2.95 and 2 at 3.09 Å) and 2 Sr at 3.52 Å [distorted icosahedron]", "Zn4": "5 Ag (2 at 2.65, 2 at 2.67 and 1 at 2.89 Å), 5 Zn at 2.78 to 3.09 Å and 2 Sr at 3.49 Å [distorted icosahedron]", "Zn5": "8 Zn at 2.59 to 3.31 Å, 5 Ag (2 at 2.82, 1 at 2.86 and 2 at 2.88 Å) and 1 Sr at 3.34 Å"}, "lowest_mixture_of_other_formulas": [{"formula": "SrAg8Zn4", "space_group": "I4/mmm", "share_of_atoms": 0.601, "formation_energy_eV_per_atom": -0.135, "structure_is_from": "OQMD"}, {"formula": "Sr4Zn51", "space_group": "R-3", "share_of_atoms": 0.381, "formation_energy_eV_per_atom": -0.219, "structure_is_from": "the Materials Project"}, {"formula": "SrAg5", "space_group": "P6/mmm", "share_of_atoms": 0.018, "formation_energy_eV_per_atom": -0.181, "structure_is_from": "the Materials Project"}], "energy_above_that_mixture_meV_per_atom": 99}, "notes_on_the_results": {"notes": ["No lower state came from starting with parallel spins."]}, "run_times": {"relaxation_and_ground_state": ["The learned potential PET-MAD, first guess at the structure, which DFT may not use (13 atoms): 11 s on 4 vCPUs (Intel Xeon).", "r²SCAN single point, 4 runs (13 atoms): from 30 s (45 k-points, spin-polarised) to 59 s (160 k-points, spin-polarised, light settings) on 4 vCPUs (Intel Xeon), summing to 2.9 min.", "r²SCAN single point (13 atoms, 384 k-points): 11 s on 16 vCPUs (AMD EPYC).", "r²SCAN relaxation, 2 runs (13 atoms): 10 s (160 k-points, 6 steps) and 61 s (384 k-points, 5 steps) on 16 vCPUs.", "r²SCAN single point with band energies (13 atoms, 180 k-points, bands at 182 k-points): 27 s on 16 vCPUs (AMD EPYC).", "Together these used 41 vCPU-minutes."]}}